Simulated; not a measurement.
{"material": "amorphous Ti₂₂Te₇₈ oxide", "nominal_atomic_percent": {"O": 66.67, "Te": 26.0, "Ti": 7.33}, "how_its_cells_were_made": "The learned potential PET-MAD-S 1.6 cooled 6 melts of about 100 atoms (starting temperature 2800 to 3200 K) at 62 to 70 K/ps, with its pressure corrected to DFT's, to 45% of their starting temperature, and then to 300 K in a few ps. VASP, in r²SCAN+rVV10 without spin, then relaxed each glass's atoms and volume at 0 K. Springs kept the hot anions from pairing. So fast a quench leaves more disorder than a real glass has, and the composition may really crystallise or unmix.", "cell": "Number 2 of 6. One cell's values scatter about the glass's.", "atoms_in_the_cell": {"O": 68, "Te": 26, "Ti": 8}, "structure": {"method": "A learned potential's quench, last relaxed in r²SCAN+rVV10 by our DFT code.", "cubic_cell_side_angstrom": 11.407, "positions_angstrom": {"O": [[9.78, 6.32, 7.31], [6.75, 0.73, 4.17], [10.13, 8.42, 2.54], [10.03, 4.14, 5.38], [5.53, 0.87, 8.64], [8.68, 8.22, 9.12], [11.41, 10.42, 6.29], [0.46, 3.88, 7.3], [0.68, 6.78, 3.29], [9.54, 3.23, 8.63], [7.64, 1.92, 10.23], [5.11, 2.48, 5.43], [5.93, 8.48, 9.77], [8.01, 4.12, 0.1], [9.7, 1.18, 6.7], [4.69, 4.42, 3.59], [7.78, 3.48, 3.96], [7.66, 5.68, 2.34], [11.12, 8.55, 8.33], [8.81, 11.39, 2.08], [2.81, 1.98, 4.19], [11.24, 1.05, 8.91], [8.11, 9.03, 1.11], [1.28, 9.6, 2.66], [6.1, 10.99, 0.42], [4.06, 6.04, 1.15], [3.33, 7.58, 3.0], [4.41, 4.52, 7.03], [4.89, 6.36, 5.3], [5.09, 2.01, 11.3], [2.17, 6.53, 6.27], [8.67, 5.74, 9.67], [1.58, 7.31, 0.72], [10.66, 7.46, 10.82], [9.08, 1.26, 4.43], [10.34, 10.18, 10.62], [9.69, 2.7, 2.24], [3.37, 0.83, 6.27], [5.23, 8.57, 1.09], [0.69, 1.6, 6.2], [1.56, 9.51, 10.75], [3.96, 8.71, 6.09], [1.33, 3.98, 4.77], [2.41, 0.6, 1.78], [0.19, 5.55, 9.29], [3.89, 10.51, 10.06], [2.97, 3.18, 1.33], [0.3, 1.49, 0.88], [5.65, 9.03, 3.68], [2.86, 4.93, 9.09], [7.9, 5.94, 5.07], [6.73, 3.82, 8.41], [7.05, 6.77, 7.51], [4.89, 1.53, 2.68], [2.71, 8.25, 8.64], [5.44, 11.02, 5.84], [1.71, 10.77, 8.35], [7.62, 10.54, 9.99], [1.11, 2.9, 9.91], [10.15, 10.2, 4.17], [11.07, 4.26, 0.47], [3.52, 10.8, 4.04], [5.38, 5.76, 9.5], [8.09, 10.49, 6.12], [0.4, 0.81, 3.7], [10.06, 7.28, 4.87], [7.07, 6.85, 11.36], [2.96, 1.46, 8.74]], "Te": [[4.76, 4.09, 8.88], [0.04, 8.87, 0.34], [1.41, 2.04, 2.58], [3.87, 6.85, 6.88], [9.01, 4.93, 3.81], [7.75, 0.87, 5.96], [2.99, 10.27, 2.35], [10.25, 2.59, 0.4], [8.53, 5.89, 0.63], [9.21, 10.06, 9.09], [3.33, 8.73, 10.33], [8.54, 7.31, 6.31], [1.14, 9.25, 7.33], [5.6, 4.41, 5.21], [5.75, 9.17, 5.52], [2.18, 6.22, 2.14], [11.41, 8.46, 4.07], [7.99, 1.67, 2.83], [2.32, 2.56, 5.96], [0.26, 5.11, 5.87], [3.99, 11.34, 7.96], [1.47, 0.89, 9.84], [8.63, 9.66, 2.89], [1.48, 4.71, 10.39], [5.14, 7.13, 2.31], [4.81, 3.05, 1.55]], "Ti": [[10.83, 0.35, 5.15], [10.77, 2.33, 7.65], [4.65, 0.96, 4.51], [10.18, 6.74, 9.14], [6.23, 0.84, 10.42], [8.06, 3.64, 9.57], [6.64, 9.34, 0.02], [6.84, 6.97, 9.36]]}}, "density": {"method": "The volume that VASP's r²SCAN+rVV10 gave after the learned potential's quench.", "known_error": "It was 4% from the measured density (root mean square) in 45 oxide glasses and dense films.", "g_per_cm3": 5.36}, "thermal_conductivity": {"method": "Calculated by the harmonic theory of Allen and Feldman, in r²SCAN+rVV10 without spin, by our plane-wave PAW DFT code. That relaxed the cell's atoms again at its volume, to 0.003 eV/Å, and found its force constants by perturbation theory, at 500 eV and Γ. They were interpolated to 4×4×4 wavevectors, with the long-ranged forces of the Born charges. A mode's diffusivity sums its couplings to the others by the heat flux, and we gave that sum's delta function a Gaussian's standard deviation of 0.97 meV, which is four spacings of the lower half of the modes. The modes have Bose–Einstein statistics, and the structure is frozen at every temperature. Anharmonicity, the long free paths of sound waves, any electrons' heat and a film's interfaces are left out.", "known_error": "It usually reads low, and it failed its check on films. For about 55 bulk oxide glasses at room temperature, it gave a median 0.8 of the measured value, and 0.65 to 1.1 for eight in ten. About a quarter of those were measured as diffusivities, which we multiplied by our own heat capacities. For 19 oxide and nitride films the median was 0.8 too, but that range was 0.5 to 1.6, and it predicted the changes between one laboratory's films no better than assuming none. In–Zn and In–Ga–Zn oxides read 0.45 to 0.75, and no oxide of Hf or Zr could be checked. Other temperatures are nearly unchecked, and the cold values can be much lower still, as Si₃N₄'s was at 100 K.", "cautions": ["Some of these results are doubtful; see the notes after them."], "at_300_k_w_per_m_k": 0.649, "along_x_y_and_z_at_300_k_w_per_m_k": [0.724, 0.611, 0.611], "by_temperature_w_per_m_k": {"100 K": 0.351, "150 K": 0.466, "200 K": 0.548, "250 K": 0.607, "300 K": 0.649, "400 K": 0.702, "500 K": 0.733, "600 K": 0.751}, "notes_on_the_results": {"cautions": ["In this cell, some interpolated modes away from Γ are imaginary, and are left out."]}}, "dielectric_response": {"method": "Perturbation theory in r²SCAN+rVV10 by our DFT code, on a shifted 2×2×2 mesh, with the ions' part from the harmonic modes at Γ. One soft mode can dominate that part in a cell.", "known_error": "These weren't themselves checked against measurements. In 356 oxide cells both constants were a median 2% above those of a method in VASP, whose static constant erred by about 25% against measured oxides. That one was 1.6 to 1.8 times too high for five of nine films with much La or Zr, and only 0.4 to 0.6 of the four highest measured constants, those of Nb₂O₅, SrTa₂O₆, LaLuO₃ and a bismuth borate.", "electronic_dielectric_constant": 4.98, "static_dielectric_constant": 23.2, "mean_born_charges_e": {"O": -2.39, "Te": 4.57, "Ti": 5.45}}, "run_times": ["r²SCAN+rVV10 relaxation, perturbation theory with a field and Allen–Feldman sums in our DFT code (102 atoms): 741 s on 16 vCPUs (AMD EPYC)."]}